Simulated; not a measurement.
{"formula": "CdCN3H6Br3", "space_group": "C2/c", "property": "phonon spectrum", "method": {"name": "harmonic phonons by finite displacements in r²SCAN+rVV10", "program": "Our DFT code for the forces and phonopy 4.13 for the interpolation, with our own scripts for the force constants and sums", "known_error": "In our tests of r²SCAN, 11 of 136 crystals with a measured structure had an imaginary mode, and in 7 crystals whose lowest mode was at 20i to 73i cm⁻¹, VASP's lay within 9 cm⁻¹ of it."}, "notes": ["The LO–TO splitting is from Born charges and ε∞ found by perturbation theory in our DFT code with r²SCAN.", "The optical frequencies at Γ are without the shift of the longitudinal modes.", "The zone's boundary is listed only where a wave doubles the cell.", "A negative frequency is an imaginary one.", "Wavevectors q are in the reciprocal axes of the conventional cell. After ≡ comes the shortest equivalent one.", "The remaining notes are on the crystal's structure and ground state.", "The gap in r²SCAN+rVV10 is typically 20 to 30% too narrow, by our tests."], "caution": "Some of these results are doubtful; see the notes after them.", "values": {"has_imaginary_modes": null, "highest_frequency_cm-1": 3652, "optical_frequencies_at_gamma_cm-1": [18, 27, 28, 40, 46, 49, 58, 59, 62, 63, 68, 70, 73, 74, 74, 78, 80, 84, 84, 89, 106, 109, 110, 113, 128, 135, 136, 158, 160, 160, 174, 190, 196, 207, 210, 238, 255, 310, 342, 373, 373, 502, 502, 516, 517, 610, 622, 629, 637, 712, 713, 1031, 1032, 1038, 1041, 1125, 1129, 1130, 1133, 1558, 1559, 1561, 1562, 1646, 1649, 1673, 1674, 1675, 1685, 3482, 3483, 3496, 3497, 3530, 3536, 3626, 3629, 3630, 3634, 3644, 3644], "highest_longitudinal_frequency_at_gamma_cm-1": 3650, "frequencies_at_zone_boundary_cm-1": {"q = (1, 0, 0) ≡ (0, 1, 0)": [-7, 22, 24, 30, 33, 36, 42, 42, 50, 51, 59, 63, 63, 66, 71, 73, 75, 76, 76, 79, 80, 87, 89, 101, 102, 104, 116, 128, 135, 137, 160, 160, 162, 174, 202, 202, 206, 218, 246, 254, 302, 310, 342, 425, 502, 502, 516, 517, 606, 625, 630, 637, 713, 713, 1032, 1032, 1038, 1042, 1126, 1127, 1130, 1132, 1559, 1559, 1559, 1561, 1646, 1655, 1673, 1673, 1676, 1704, 3483, 3483, 3497, 3497, 3530, 3539, 3626, 3629, 3634, 3641, 3644, 3644], "q = (1/2, 1/2, 0)": [23, 28, 30, 34, 35, 43, 47, 48, 49, 54, 57, 63, 65, 67, 67, 69, 70, 73, 77, 81, 85, 87, 98, 99, 105, 112, 112, 129, 135, 138, 155, 158, 167, 175, 188, 190, 220, 224, 253, 264, 328, 346, 370, 450, 502, 502, 516, 518, 615, 619, 630, 630, 713, 714, 1031, 1032, 1039, 1041, 1126, 1128, 1130, 1132, 1558, 1558, 1561, 1562, 1647, 1650, 1671, 1673, 1684, 1685, 3482, 3483, 3496, 3496, 3532, 3533, 3627, 3629, 3632, 3634, 3644, 3644], "q = (0, 0, 1/2)": [25, 25, 32, 32, 36, 36, 50, 50, 53, 53, 58, 58, 68, 68, 70, 70, 74, 74, 78, 78, 94, 94, 102, 102, 114, 114, 121, 121, 128, 128, 162, 162, 165, 165, 194, 194, 202, 202, 263, 263, 327, 327, 376, 376, 508, 508, 516, 516, 612, 612, 631, 631, 712, 712, 1031, 1031, 1041, 1041, 1127, 1127, 1129, 1129, 1560, 1560, 1566, 1566, 1636, 1636, 1671, 1671, 1689, 1689, 3490, 3490, 3496, 3496, 3529, 3529, 3629, 3629, 3631, 3631, 3650, 3650], "q = (1, 0, 1/2) ≡ (0, 1, 1/2)": [28, 28, 33, 33, 36, 36, 41, 41, 53, 53, 58, 58, 65, 65, 73, 73, 75, 75, 80, 80, 89, 89, 98, 98, 110, 110, 121, 121, 132, 132, 160, 160, 165, 165, 197, 197, 204, 204, 246, 246, 329, 329, 386, 386, 508, 508, 514, 514, 613, 613, 630, 630, 713, 713, 1032, 1032, 1042, 1042, 1126, 1126, 1129, 1129, 1557, 1557, 1566, 1566, 1641, 1641, 1671, 1671, 1690, 1690, 3488, 3488, 3497, 3497, 3529, 3529, 3628, 3628, 3632, 3632, 3650, 3650], "q = (1/2, 1/2, 1/2)": [31, 33, 37, 38, 39, 42, 47, 50, 50, 54, 55, 58, 62, 68, 72, 72, 75, 76, 78, 82, 87, 89, 96, 97, 113, 114, 117, 120, 129, 130, 156, 160, 171, 173, 188, 190, 222, 232, 269, 280, 327, 331, 353, 394, 508, 508, 514, 514, 608, 624, 625, 631, 712, 714, 1031, 1031, 1042, 1042, 1126, 1127, 1129, 1130, 1558, 1558, 1566, 1566, 1637, 1639, 1673, 1679, 1680, 1684, 3489, 3489, 3495, 3496, 3527, 3529, 3628, 3629, 3631, 3631, 3649, 3651]}, "dispersion_cm-1": {"(ζ, 0, 0)": {"ζ = 0": [0, 0, 0, 18, 28, 30, 40, 46, 54, 58, 59, 62, 63, 70, 70, 73, 74, 78, 79, 80, 84, 89, 90, 106, 109, 113, 114, 128, 135, 138, 158, 160, 169, 174, 190, 196, 207, 210, 255, 310, 310, 342, 373, 475, 502, 503, 516, 517, 610, 623, 629, 637, 712, 713, 1031, 1032, 1038, 1041, 1125, 1129, 1130, 1133, 1558, 1559, 1561, 1562, 1646, 1649, 1673, 1674, 1675, 1685, 3483, 3483, 3496, 3497, 3530, 3536, 3627, 3629, 3630, 3634, 3644, 3644], "ζ = 1/2*": [20, 25, 30, 35, 38, 42, 45, 48, 53, 56, 58, 59, 61, 66, 69, 70, 72, 73, 76, 83, 85, 87, 92, 98, 109, 111, 112, 129, 135, 138, 155, 158, 166, 175, 188, 190, 220, 224, 244, 276, 326, 351, 359, 458, 502, 502, 516, 517, 615, 620, 630, 630, 713, 714, 1031, 1032, 1039, 1041, 1125, 1128, 1130, 1132, 1558, 1559, 1560, 1563, 1647, 1651, 1671, 1673, 1683, 1685, 3482, 3483, 3496, 3496, 3532, 3533, 3627, 3629, 3632, 3634, 3644, 3644], "ζ = 1": [-7, 22, 24, 30, 33, 36, 42, 42, 50, 51, 59, 63, 63, 66, 71, 73, 75, 76, 76, 79, 80, 87, 89, 101, 102, 104, 116, 128, 135, 137, 160, 160, 162, 174, 202, 202, 206, 218, 246, 254, 302, 310, 342, 425, 502, 502, 516, 517, 606, 625, 630, 637, 713, 713, 1032, 1032, 1038, 1042, 1126, 1127, 1130, 1132, 1559, 1559, 1559, 1561, 1646, 1655, 1673, 1673, 1676, 1704, 3483, 3483, 3497, 3497, 3530, 3539, 3626, 3629, 3634, 3641, 3644, 3644]}, "(0, ζ, 0)": {"ζ = 0": [0, 0, 0, 18, 27, 28, 40, 46, 49, 58, 59, 62, 63, 68, 70, 74, 74, 74, 78, 81, 84, 84, 89, 107, 110, 113, 117, 128, 135, 136, 158, 160, 160, 174, 196, 207, 208, 211, 238, 255, 310, 343, 373, 373, 502, 502, 516, 519, 610, 622, 629, 637, 712, 713, 1031, 1032, 1038, 1041, 1125, 1129, 1130, 1133, 1558, 1559, 1561, 1562, 1646, 1649, 1673, 1674, 1675, 1706, 3482, 3483, 3496, 3497, 3530, 3539, 3626, 3629, 3634, 3642, 3644, 3644], "ζ = 1/2*": [3, 13, 24, 29, 29, 29, 40, 42, 51, 54, 55, 62, 64, 69, 70, 72, 73, 76, 80, 80, 82, 86, 87, 104, 106, 110, 116, 128, 134, 137, 159, 160, 161, 174, 197, 206, 207, 214, 243, 255, 310, 325, 343, 411, 502, 502, 516, 518, 608, 623, 630, 637, 713, 713, 1032, 1032, 1039, 1041, 1125, 1128, 1130, 1132, 1559, 1559, 1560, 1562, 1646, 1652, 1673, 1674, 1675, 1705, 3482, 3483, 3496, 3497, 3530, 3539, 3626, 3629, 3634, 3642, 3644, 3644], "ζ = 1": [-7, 22, 24, 30, 33, 36, 42, 42, 50, 51, 59, 63, 63, 66, 71, 73, 75, 76, 76, 79, 80, 87, 89, 101, 102, 104, 116, 128, 135, 137, 160, 160, 162, 174, 202, 202, 206, 218, 246, 254, 302, 310, 342, 425, 502, 502, 516, 517, 606, 625, 630, 637, 713, 713, 1032, 1032, 1038, 1042, 1126, 1127, 1130, 1132, 1559, 1559, 1559, 1561, 1646, 1655, 1673, 1673, 1676, 1704, 3483, 3483, 3497, 3497, 3530, 3539, 3626, 3629, 3634, 3641, 3644, 3644]}, "(0, 0, ζ)": {"ζ = 0": [0, 0, 0, 18, 28, 28, 40, 46, 51, 58, 59, 63, 63, 70, 72, 73, 74, 74, 78, 80, 84, 89, 100, 106, 109, 113, 116, 128, 135, 150, 158, 160, 162, 174, 190, 196, 207, 210, 246, 255, 310, 342, 373, 375, 502, 504, 516, 517, 610, 622, 629, 637, 712, 713, 1031, 1032, 1038, 1041, 1125, 1129, 1130, 1133, 1558, 1559, 1561, 1562, 1646, 1649, 1673, 1675, 1685, 1692, 3483, 3491, 3496, 3497, 3530, 3536, 3628, 3629, 3630, 3634, 3644, 3649], "ζ = 1/4*": [14, 16, 27, 29, 35, 36, 43, 44, 54, 55, 60, 60, 62, 67, 68, 74, 76, 76, 77, 78, 90, 91, 99, 107, 112, 112, 118, 123, 130, 143, 160, 162, 163, 170, 191, 196, 199, 218, 233, 273, 317, 336, 374, 376, 505, 506, 516, 517, 610, 618, 630, 634, 712, 713, 1031, 1032, 1040, 1042, 1125, 1128, 1129, 1131, 1558, 1561, 1562, 1564, 1641, 1643, 1672, 1672, 1687, 1691, 3486, 3492, 3496, 3497, 3529, 3533, 3628, 3630, 3630, 3633, 3647, 3650], "ζ = 1/2": [25, 25, 32, 32, 36, 36, 50, 50, 53, 53, 58, 58, 68, 68, 70, 70, 74, 74, 78, 78, 94, 94, 102, 102, 114, 114, 121, 121, 128, 128, 162, 162, 165, 165, 194, 194, 202, 202, 263, 263, 327, 327, 376, 376, 508, 508, 516, 516, 612, 612, 631, 631, 712, 712, 1031, 1031, 1041, 1041, 1127, 1127, 1129, 1129, 1560, 1560, 1566, 1566, 1636, 1636, 1671, 1671, 1689, 1689, 3490, 3490, 3496, 3496, 3529, 3529, 3629, 3629, 3631, 3631, 3650, 3650]}}, "density_of_states": {"bin_width_cm-1": 200, "percent_of_modes": [43, 9, 6, 7, 0, 10, 0, 5, 7, 0, 0, 0, 0, 0, 0, 0, 0, 7, 7], "percent_imaginary": "<0.1"}, "mean_frequency_cm-1": null, "zero_point_energy_meV_per_atom": null, "vibrational_entropy_J_per_K_mol_atoms": null, "isochoric_heat_capacity_J_per_K_mol_atoms": null}, "structure": {"cell": {"a": 7.485, "b": 16.023, "c": 7.387, "beta": 109.73}, "sites": [["Cd", "4e", 0, 0.0493, 0.25], ["C", "4e", 0, 0.6855, 0.25], ["N", "4e", 0, 0.7685, 0.25], ["N", "8f", 0.0191, 0.3561, 0.9109], ["H", "8f", 0.0074, 0.1997, 0.8701], ["H", "8f", 0.0243, 0.3254, 0.0321], ["H", "8f", 0.0347, 0.4187, 0.9151], ["Br", "4e", 0, 0.2108, 0.25], ["Br", "8f", 0.2376, 0.0449, 0.6461]], "relaxed_in": "r²SCAN+rVV10", "starting_structure": "a calculated one from the Materials Project"}, "ground_state": {"method": "r²SCAN+rVV10", "program": "our DFT code", "energy_above_hull_meV_per_atom": 20, "magnetic_order": "none"}, "notes_on_the_results": {"notes": ["The force constants are from frozen waves at 6 distinct wavevectors, on a superlattice that is at least 14 Å across. One more wave was calculated, where the interpolation was imaginary.", "It isn't settled whether any mode is imaginary. The lowest calculated mode is 7i cm⁻¹ at q = (0, 4/5, 0). That mode's stiffness is within the calculation's noise of zero. It has 48% of its kinetic energy on Br, 31% on Cd and 12% on N. H moves furthest.", "The sums over the modes don't count as values, since they need every mode to be real, which is in doubt. With every imaginary mode taken as a real one of the same size, the sums over the zone give a mean frequency of 944 cm⁻¹, a zero-point energy of 175.6 meV per atom, and at 298 K an entropy of 24.1 and a heat capacity of 14.5 J/(K·mol of atoms). The lowest gap in the spectrum runs from 473 to 502 cm⁻¹.", "The dispersion's lines are in the reciprocal axes of the conventional cell, and run from Γ up to the wave that doubles the primitive cell. A point with * is interpolated, which is least sure for the lowest branches, and can make a real mode imaginary. At ζ = 0 the longitudinal modes have their shift for that direction. Here the interpolation may well make the lowest modes too soft."]}, "run_times": {"this_property": ["Our DFT code, r²SCAN+rVV10 single point, 220 runs: from 6 s (28 atoms, 40 k-points) to 70 s (140 atoms, 9 k-points) on 16 vCPUs, summing to 79 min.", "Our DFT code, r²SCAN DFPT permittivity and Born charges with their ground state (28 atoms, 3×3×3 k-mesh, further k-points of its own for the field's response): 23 s on 16 vCPUs (AMD EPYC).", "phonopy, phonon spectrum and thermal properties from given force constants (28 atoms): 33 s on 4 vCPUs (Intel Xeon).", "phonopy, phonon density of states from given force constants (28 atoms): 10 s on 4 vCPUs (Intel Xeon).", "phonopy, phonon dispersion from given force constants (28 atoms): 2 s on 4 vCPUs (Intel Xeon).", "Together these used 21 vCPU-hours."]}}